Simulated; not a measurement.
{"series": "Bi through openings in monolayer 1T-TiS₂", "what_changes": "the opening", "about": "These values are gathered from the members' own records, and the series may have further members that aren't given here. A pair of members is compared in the methods that have both. The methods disagree on it if two put it in opposite orders, each by more than any stated margin, and it's otherwise too close to tell if one is within that margin. Signs are counted likewise. A percentage is null where the mean size is within the margin. Agreement between methods doesn't show that they're right.", "quantities": [{"quantity": "the barrier for one neutral atom to pass through, from where it lands on the upper face (0 where it falls into the opening; a low one can hide a deep trap, as it leaves out the energy to get away), in eV", "methods_and_checks": ["Plane-wave PAW DFT in our DFT code, on a neutral, free-standing sheet. r²SCAN+rVV10 (in TaS₂ and NbS₂, rev-vdW-DF2) relaxed the minima and paths, which the learned potential PET-MAD-S 1.6 proposed, and the other functionals are single points at its structures. The barriers are unchecked, as we found no measured one for a metal's passage through a known opening. Against related measurements, mostly on supported sheets or bulk crystals, r²SCAN+rVV10 missed two of our marks. Taking a top under the free atom's energy plus 0.3 eV as passable, it gave 4 of 5 reported outcomes (3 of them inferred with DFT's help), but not the only one that was blocked, Au at bilayer silica. For K on graphene it gave a binding 46% (0.46 eV) stronger, and a height just over 7% lower, than those on graphite, against marks of 25% and 7%. It met our marks on 6 bond lengths in graphene's holes (1.2% off on average; 4 are EXAFS fits of N-doped carbon powders) and on adatoms' sites and magnetism (5 of 6 right, but not Co's site). The search can miss a lower path or minimum. A second one, with other random starts and twice the effort, moved 5 of 58 random cases' barriers by over 0.1 eV: one down by 0.4 eV (53%), and four up by 8 to 14%. Another learned potential led DFT to a barrier over 0.1 eV lower in 2 of 27 (by 4 to 5%), and to such a deeper minimum in 1 of 28 (by 7% of its binding). Cells about twice as large moved 10 barriers by 0.05 eV on average (1.5% of their mean, but 45% of the smallest), and their binding energies by up to 7%, though the cases that depend most on the k-mesh weren't among them. In 4 cases VASP, on the same structures, differed by up to 0.02 eV in the barrier (at most 8%) and up to 0.13 eV in the binding energy (29% of that one)."], "members": [{"member": "no defect", "note": "In r²SCAN+rVV10 the cell's moment is 2 μB at the upper landing and 0 at the top, so the barrier assumes that the spin changes freely on the way.", "r²SCAN+rVV10": 3.8, "HSE06+rVV10": 3.53, "rev-vdW-DF2": 3.55, "RPBE": 3.39}, {"member": "one S vacancy in the upper face", "r²SCAN+rVV10": 3.3, "HSE06+rVV10": 3.15, "rev-vdW-DF2": 3.08, "RPBE": 3.08}, {"member": "two S vacancies, one in each face and as close as they can be", "note": "In r²SCAN+rVV10 the cell's moment is 3 μB at the upper landing and 1 at the top, so the barrier assumes that the spin changes freely on the way. ", "r²SCAN+rVV10": 1.41, "HSE06+rVV10": 1.18, "rev-vdW-DF2": 1.38, "RPBE": 1.56}], "agreement": {"margin": 0.1, "all methods": {"on_each_member's_sign": {"agree": 3, "disagree": 0}, "on_each_pair's_order": {"agree": 3, "disagree": 0}}, "HSE06+rVV10 against r²SCAN+rVV10": {"on_each_member's_sign": {"agree": 3, "disagree": 0}, "on_each_pair's_order": {"agree": 3, "disagree": 0}, "mean_difference": -0.217, "mean_absolute_difference_as_percent_of_the_mean_size": 7.6, "mean_absolute_difference_in_changes_between_members_as_percent_of_their_mean_size": 5.0}, "rev-vdW-DF2 against r²SCAN+rVV10": {"on_each_member's_sign": {"agree": 3, "disagree": 0}, "on_each_pair's_order": {"agree": 3, "disagree": 0}, "mean_difference": -0.167, "mean_absolute_difference_as_percent_of_the_mean_size": 5.9, "mean_absolute_difference_in_changes_between_members_as_percent_of_their_mean_size": 9.2}, "RPBE against r²SCAN+rVV10": {"on_each_member's_sign": {"agree": 3, "disagree": 0}, "on_each_pair's_order": {"agree": 3, "disagree": 0}, "mean_difference": -0.16, "mean_absolute_difference_as_percent_of_the_mean_size": 9.2, "mean_absolute_difference_in_changes_between_members_as_percent_of_their_mean_size": 23.4}}}, {"quantity": "the atom's binding energy in the deepest minimum that was found at the opening with the sheet's atoms in their places, from the free atom (positive where it binds), in eV", "methods_and_checks": ["Plane-wave PAW DFT in our DFT code, on a neutral, free-standing sheet. r²SCAN+rVV10 (in TaS₂ and NbS₂, rev-vdW-DF2) relaxed the minima and paths, which the learned potential PET-MAD-S 1.6 proposed, and the other functionals are single points at its structures. The barriers are unchecked, as we found no measured one for a metal's passage through a known opening. Against related measurements, mostly on supported sheets or bulk crystals, r²SCAN+rVV10 missed two of our marks. Taking a top under the free atom's energy plus 0.3 eV as passable, it gave 4 of 5 reported outcomes (3 of them inferred with DFT's help), but not the only one that was blocked, Au at bilayer silica. For K on graphene it gave a binding 46% (0.46 eV) stronger, and a height just over 7% lower, than those on graphite, against marks of 25% and 7%. It met our marks on 6 bond lengths in graphene's holes (1.2% off on average; 4 are EXAFS fits of N-doped carbon powders) and on adatoms' sites and magnetism (5 of 6 right, but not Co's site). The search can miss a lower path or minimum. A second one, with other random starts and twice the effort, moved 5 of 58 random cases' barriers by over 0.1 eV: one down by 0.4 eV (53%), and four up by 8 to 14%. Another learned potential led DFT to a barrier over 0.1 eV lower in 2 of 27 (by 4 to 5%), and to such a deeper minimum in 1 of 28 (by 7% of its binding). Cells about twice as large moved 10 barriers by 0.05 eV on average (1.5% of their mean, but 45% of the smallest), and their binding energies by up to 7%, though the cases that depend most on the k-mesh weren't among them. In 4 cases VASP, on the same structures, differed by up to 0.02 eV in the barrier (at most 8%) and up to 0.13 eV in the binding energy (29% of that one)."], "members": [{"member": "no defect", "r²SCAN+rVV10": 1.29, "HSE06+rVV10": 1.05, "rev-vdW-DF2": 1.75, "RPBE": 1.01}, {"member": "one S vacancy in the upper face", "r²SCAN+rVV10": 2.15, "HSE06+rVV10": 2.28, "rev-vdW-DF2": 2.53, "RPBE": 1.65}, {"member": "two S vacancies, one in each face and as close as they can be", "r²SCAN+rVV10": 1.96, "HSE06+rVV10": 2.15, "rev-vdW-DF2": 2.31, "RPBE": 1.38}], "agreement": {"margin": 0.1, "all methods": {"on_each_member's_sign": {"agree": 3, "disagree": 0}, "on_each_pair's_order": {"agree": 3, "disagree": 0}}, "HSE06+rVV10 against r²SCAN+rVV10": {"on_each_member's_sign": {"agree": 3, "disagree": 0}, "on_each_pair's_order": {"agree": 3, "disagree": 0}, "mean_difference": 0.0267, "mean_absolute_difference_as_percent_of_the_mean_size": 10.4, "mean_absolute_difference_in_changes_between_members_as_percent_of_their_mean_size": 50.0}, "rev-vdW-DF2 against r²SCAN+rVV10": {"on_each_member's_sign": {"agree": 3, "disagree": 0}, "on_each_pair's_order": {"agree": 3, "disagree": 0}, "mean_difference": 0.397, "mean_absolute_difference_as_percent_of_the_mean_size": 22.0, "mean_absolute_difference_in_changes_between_members_as_percent_of_their_mean_size": 12.8}, "RPBE against r²SCAN+rVV10": {"on_each_member's_sign": {"agree": 3, "disagree": 0}, "on_each_pair's_order": {"agree": 3, "disagree": 0}, "mean_difference": -0.453, "mean_absolute_difference_as_percent_of_the_mean_size": 25.2, "mean_absolute_difference_in_changes_between_members_as_percent_of_their_mean_size": 34.9}}}]}